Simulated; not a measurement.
{"formula": "SiO2", "space_group": "P2_13", "property": "spin–orbit splittings at the band edges", "method": {"name": "r²SCAN with spin–orbit coupling", "program": "dft", "known_error": "In our tests on 11 semiconductors with no atom heavier than tellurium, r²SCAN's split-off energies were typically 5% under the measured ones (in Carrier and Wei, arXiv:cond-mat/0403409), while its gaps are usually too narrow, and its spin splittings have had only one test against measurement (Sakano et al., arXiv:1205.3005)."}, "notes": ["The bands, and so the gap, were made self-consistent with spin–orbit coupling, with no atom moved.", "Coordinates of k are in the reciprocal axes of the conventional cell.", "The remaining notes are on the crystal's structure and ground state.", "The gap in r²SCAN is typically 20 to 30% too narrow, by our tests."], "caution": "The crystal's structure or ground state is in some doubt; see the notes after the results.", "structure": {"cell": {"a": 7.095}, "sites": [["Si", "4a", 0.0214, 0.0214, 0.0214], ["Si", "4a", 0.2823, 0.2823, 0.2823], ["O", "4a", 0.1517, 0.1517, 0.1517], ["O", "12b", 0.0412, 0.6393, 0.6627]], "relaxed_in": "r²SCAN", "starting_structure": "a calculated one from the Alexandria database"}, "values": {"r²SCAN_gap_without_the_coupling_eV": 6.41, "r²SCAN_gap_with_the_coupling_eV": 6.41, "valence_top_at": "near k = (0.46, 0.46, 0.46)", "conduction_bottom_at": "Γ", "valence_spin_splitting_meV": 1, "conduction_spin_splitting_meV": 0, "conduction_spin_splitting_coefficient_α_eV_Å": "under 0.05"}, "measured": ["Measured on SiO2 (phase not stated): band gap 8.8 eV (approximate value).", "Measured on SiO2 (quartz, P3121): band gap 9.3 eV (single crystal, 298 K, indirect).", "Measured on SiO2 (phase not stated): band gap 9.2 eV."], "ground_state": {"method": "r²SCAN", "program": "dft", "energy_above_hull_meV_per_atom": 11, "magnetic_order": "none"}, "notes_on_the_results": {"notes": ["Without the coupling, neither edge is a threefold level that lies clear of the other bands, so no split-off energy is given.", "Spins at the valence edge: the band's two branches lie 1.4 meV apart. The edge lies 0.064 Å⁻¹ from R, where time reversal makes them meet, and 2.1 meV higher than the band there. That is more than the splitting, so the edge has been moved by something else, and no linear coefficient describes it.", "Spins at the conduction edge: the band's two branches lie within 1 meV of each other. Near Γ they have no splitting that is linear in k, or one with a coefficient under 0.05 eV Å.", "The remaining notes are on the crystal's structure and ground state.", "The crystal lies 11 meV per atom above another structure of this formula, a measured one (COD 9005017) in space group P3_221."]}, "run_times": {"this_property": ["r²SCAN+SOC single point with band energies (24 atoms, 32 k-points, with a search for the band edges over many further k-points): 21 s on 16 vCPUs (AMD EPYC)."]}}